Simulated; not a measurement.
{"formula": "LaPd3S4", "space_group": "Pm-3n", "property": "orbital make-up of the electronic states", "method": {"name": "r²SCAN, with Löwdin's projections of the states", "program": "our DFT code", "known_error": "In our tests on 61 crystals, our DFT code and VASP agreed within 0.05 eV on a centre and 1 point on a share nine times in ten, but another choice of orbitals often changes a share by 10 to 60% of itself, and typically moves a centre by 0.1 eV, or by 0.3 for an early metal's d and 0.7 for a metal's p."}, "notes": ["Our DFT code projects the states on free atoms' orbitals, made orthogonal by Löwdin's method, and our own script averages over energy, so counts and shares are approximate.", "A shell's centre is the mean energy of the middle 80% of its filled states, over all its element's atoms, and its marks are the means around their 10% and 90% points. Its count includes its share of the bonds, so a formally empty shell has one too.", "Energies are from the Fermi level, and states are counted down to −12 eV, or −17 for La 5d and S 3p. A shell may have gaps between its marks, so its centre is a mean and needn't be a level. Weight in a distant band can pull a mark far out, and the centre too.", "Densities of states are of both spins, and are converged to about 5%, except beside narrow peaks and in dips. Those at the Fermi level are averaged over about 0.1 eV, so beside a steep edge they take in its tail.", "The rest of the states lies in shells that aren't named, such as most elements' outer s, or in no orbital, as between the atoms. Most metals' empty p shells aren't projected on, so their neighbours' counts and shares take in part of that weight.", "The d shell of La is wide enough to take in part of the neighbours' states, so its weight in the filled states and at the Fermi level can be too high.", "The f shell of La is empty in the free atom, so its count is mixed in from other states, and its weight in the filled states and at the Fermi level depends much on the projection."], "structure": {"cell": {"a": 6.767}, "sites": [["La", "2a", 0, 0, 0], ["Pd", "6c", 0.25, 0, 0.5], ["S", "8e", 0.25, 0.25, 0.25]], "relaxed_in": "r²SCAN", "starting_structure": "a calculated one from the Materials Project"}, "values": {"filled_shells": {"La 5d": {"electrons_per_atom": 1.8, "centre_eV": null, "lower_mark_eV": null, "upper_mark_eV": -1.8}, "La 4f": {"electrons_per_atom": 0.3, "centre_eV": -2.37, "lower_mark_eV": -4.8, "upper_mark_eV": -0.9}, "Pd 4d": {"electrons_per_atom": 9.0, "centre_eV": -3.09, "lower_mark_eV": -5.6, "upper_mark_eV": -1.5}, "S 3p": {"electrons_per_atom": 4.5, "centre_eV": -4.11, "lower_mark_eV": -6.2, "upper_mark_eV": -1.5}}, "states_at_the_fermi_level_per_eV_per_atom": 0.44, "mean_states_per_eV_per_atom_in_ranges_from_the_fermi_level": {"−1.5 to 0 eV": 0.38, "−0.3 to 0 eV": 0.31, "0 to 0.3 eV": 0.26, "0 to 1.5 eV": 0.33}, "shares_at_the_fermi_level_percent": {"Pd 4d": 46, "S 3p": 36, "La 4f": 2, "La 5d": 1, "the rest": 16}, "states_at_the_fermi_level_per_eV_per_atom_of_its_element": {"La 5d": 0.018, "La 4f": 0.08, "Pd 4d": 0.54, "S 3p": 0.31}}, "ground_state": {"method": "r²SCAN", "program": "our DFT code", "energy_above_hull_meV_per_atom": 0, "magnetic_order": "none"}, "notes_on_the_results": {"notes": ["Part of La 5d lies far down, among the s bands, which pull its lower mark down to −13.7 eV, and can pull its centre too, which comes out at −5.09 eV, so neither is given as a value.", "Within 1.5 eV of the Fermi level the density of states, per eV and atom and averaged over about 0.1 eV, is highest (1.31) at the lower end of that range. Within 1.5 eV of the Fermi level it is lowest (0.025) at −0.80 eV."]}, "run_times": {"this_property": ["Our DFT code, r²SCAN single point with density of states (16 atoms, 6×6×6 k-mesh, 10×10×10 k-mesh for the density of states): 21 s on 16 vCPUs (AMD EPYC)."]}}